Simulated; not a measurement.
{"formula": "Na4FeCl6F", "space_group": "F-43m", "property": "effective masses", "method": {"name": "r²SCAN+U+rVV10 without spin–orbit coupling or phonons, as the bare bands' conductivity masses, averaged over each edge's carriers at 300 K", "program": "The DFT code and BoltzTraP2 26.3.1"}, "notes": ["The distance to the next band is the least at one k-point, among the states within 0.1 eV of the edge.", "The masses are averaged over magnetic domains.", "The moments are held in their order, which a real crystal may have lost at 300 K. Another order, even of nearly the same energy, can halve or double a heavy mass.", "These masses can depend strongly on the U, and with the same U two codes differed by a quarter in one of our tests. Real carriers in such a crystal may hop as small polarons, which are left out.", "The remaining notes are on the crystal's structure and ground state.", "In our tests on five chlorides and bromides, the gap in r²SCAN with a U was up to 1.5 eV too narrow. We have tested no fluoride, whose gap may be several eV too narrow.", "r²SCAN+U+rVV10 can choose the wrong magnetic order, or give one to a crystal that really has none."], "caution": "Some of these results are doubtful; see the notes after them.", "values": {"electron_mass_mₑ": 50, "electron_density_of_states_mass_mₑ": 19, "effective_density_of_conduction_states_at_300_K_per_cm3": 2.1e+21, "distance_to_the_next_conduction_band_of_its_spin_eV": 0.0, "hole_mass_mₑ": 9.4, "hole_density_of_states_mass_mₑ": 8.1, "effective_density_of_valence_states_at_300_K_per_cm3": 5.7e+20, "distance_to_the_next_valence_band_of_its_spin_eV": 0.0}, "structure": {"cell": {"a": 11}, "sites": [["Na", "16e", 0.3619, 0.3619, 0.3619], ["Fe", "4a", 0, 0, 0], ["Cl", "24f", 0.2189, 0, 0], ["F", "4c", 0.25, 0.25, 0.25]], "relaxed_in": "r²SCAN+U+rVV10 (U = 2.5 eV on Fe)", "starting_structure": "a calculated one, made by putting other elements into a structure from the Materials Project or the Crystallography Open Database and relaxing it with the learned potential PET-OMat"}, "ground_state": {"method": "r²SCAN+U+rVV10", "program": "dft", "energy_above_hull_meV_per_atom": 155, "magnetic_order": "antiferromagnetic"}, "notes_on_the_results": {"notes": ["The magnetic cell is twice as large as the crystal's primitive cell. That folds the bands, so the next band can be the same one, brought from another wavevector."], "on_the_method": {"known_error": "We have no test on magnets or on bands as narrow as its electrons' and holes', whose masses depend strongly on the functional and the U, and whose real carriers often hop as small polarons."}}, "run_times": {"this_property": ["r²SCAN+U+rVV10 single point with band energies, 6 runs (24 atoms, 64 k-points, spin-polarised): from 17 s (bands at 2 k-points) to 2.8 min (bands at 320 k-points) on 16 vCPUs (AMD EPYC), summing to 7.7 min.", "BoltzTraP2, band interpolation and Boltzmann transport (24 atoms, 30 bands, 105 irreducible k-points): 6 s on 4 vCPUs (Intel Xeon).", "Together these used 2.1 vCPU-hours."]}}